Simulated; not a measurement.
{"formula": "BaGeSi3O9", "space_group": "P-6c2", "property": "point defect", "of": {"defect": "Sb on Ge's site"}, "method": {"name": "r²SCAN supercell at one k-point, searched from several starting structures in PBEsol, relaxed in VASP, given its energies by single points in our DFT code, corrected for its size, and set against HSE06's band edges", "program": "VASP 6.6.1 for the supercells' structures, with our DFT code for their energies, our DFT code for the band edges and the permittivity, and pydefect 0.10.1 for the correction", "known_error": "Twenty donors' levels were 0.15 eV from measured ones on average, but the seven deeper than 0.1 eV were 0.4 off and the worst 1.4; formation energies were 0.5 eV off for Schottky and Frenkel pairs, nearly all in halides, and a like calculation of neutral oxygen vacancies was 0.8 eV off. All those tests but the oxygen vacancies' had VASP's energies for the supercells, and not our DFT code's. The cells weren't relaxed again in our DFT code, which would usually change the energies only slightly. A capture's relaxation and emission peak are more sensitive to that."}, "notes": ["Charges from +1 to −1 were calculated, in a supercell of 84 atoms whose images lie 9.6 Å apart. There, at one mean-value k-point, away from Γ, VASP relaxed ten defect structures with PBEsol, and then, with r²SCAN, the best at each charge that the defect held. A relaxation stops, often at its first step in the second functional, once it is predicted to gain under 4 meV more in the first or 8 meV in the second, and that gain is counted. One that runs out of steps may have up to 50 meV left. The size correction (after Kumagai and Oba) uses a static permittivity of 7.6 to 8.5 by axis.", "The remaining notes are on the crystal's structure and ground state.", "The gap in r²SCAN is typically 20 to 30% too narrow, by our tests."], "caution": "Some of these results are doubtful; see the notes after them.", "values": {"host_band_gap_eV": 6.0, "stable_charges": [1, -1], "transition_levels": [{"charges": "+1/-1", "above_valence_band_eV": 4.45, "below_conduction_band_eV": 1.55}], "formation_energy_with_fermi_level_at_valence_band_top_eV": {"+1": -2.99, "0": 1.8, "-1": 5.91}, "formation_energy_with_fermi_level_in_mid_gap_eV": 0.01, "growth_for_these_energies": {"favours_the_defect": "most", "chemical_potentials_from_elements_at_0_K_eV": {"Sb": -0.25, "Ge": -1.39}, "in_equilibrium_with": ["solid SiO₂ from the Materials Project", "solid BaSi₂O₅ from the Materials Project", "solid BaSb₂O₆ from the Materials Project", "solid Sb₂Si₃O₉ from the Materials Project"]}, "capture_of_a_carrier": {"charge_before": -1, "captures": "hole", "zero_phonon_line_eV": 4.1, "relaxation_energy_eV": 1.66, "mean_phonon_energy_meV": 63, "huang_rhys_factor": null, "classical_barrier_to_nonradiative_capture_eV": null, "emission_peak_if_radiative_eV": 2.45, "emission_width_at_300_K_eV": 0.83}}, "structure": {"cell": {"a": 6.599, "c": 9.572}, "sites": [["Ba", "2a", 0, 0, 0], ["Ge", "2c", "1/3", "2/3", 0], ["Si", "6k", 0.4529, 0.039, 0.25], ["O", "6k", 0.4075, 0.2635, 0.25], ["O", "12l", 0.1013, 0.4281, 0.1097]], "relaxed_in": "r²SCAN", "starting_structure": "a calculated one from the Materials Cloud three-dimensional crystals database, as copied in the data set Massive Atomic Diversity"}, "ground_state": {"method": "r²SCAN", "program": "our DFT code", "energy_above_hull_meV_per_atom": 0, "magnetic_order": "none"}, "notes_on_the_results": {"notes": ["Aligned by the mean electrostatic potential, HSE06's valence-band top lies 0.86 eV below r²SCAN's, and its conduction-band bottom 0.33 eV above r²SCAN's, whose gap is 4.80 eV with the supercell's settings. Unless it is said below, a deep level stays put while those edges move, so its depth changes by that edge's shift.", "The formation energies and levels are from single points in our DFT code with r²SCAN, at the same k-point, on the structures that VASP relaxed: the perfect cell's and the defect's at charges of +1, 0 and −1. The elements' energies are our DFT code's too, as the chemical potentials are. The structures, the spins, the orbitals that decide which states count and the relaxation that follows a capture are VASP's. So are r²SCAN's own gap and band edges above, and the energy by which the perfect crystal traps a carrier, which therefore compares only roughly with the energies here.", "The level (+1/−1) takes more than one electron at once (negative U), and there the charge 0 lies 0.35 eV higher.", "At a charge of +1, it has 6 O at 1.95 Å, where Ge had 6 O at 1.87 Å. At a charge of −1, it has 6 O at 2.09 to 2.36 Å, where Ge had 6 O at 1.87 Å.", "At a charge of −1 the defect can capture a hole from the valence-band top, which frees 4.10 eV. The atoms then move, by 5.2 amu^½ Å in mass-weighted distance, and give 1.66 eV to phonons, so the emission peaks at 2.45 eV. Of that relaxation, 0.42 eV is the correction for the cell's size, mostly for the ions' polarisation beyond it. The motion and its forces are only those within the cell. By the forces that set off that motion, the phonons' mean energy is 63 meV. That makes the band 0.76 eV wide at half its height in the cold, and 0.83 eV at 300 K. The classical barrier to capture and the Huang–Rhys factor are too sensitive to the small forces that were left on the initial structure to be given. Any error in HSE06's gap passes into these energies. This capture is at the level (0/−1), 4.10 eV above the valence-band top and 1.90 eV below the conduction-band bottom. That isn't among the levels above, since the state at a charge of 0 misses being stable by 0.35 eV where it comes nearest. In that state, with one unpaired electron and 37% of the atoms' spin on one Sb, it has 6 O at 2.08 Å, where Ge had 6 O at 1.87 Å. Stiff modes rule the phonons' mean energy, so a Huang–Rhys factor made from it would be a lower bound. The hole is taken from its band's edge, though by this method it first traps itself in this crystal, by 0.69 eV, which would lower the zero-phonon line by as much. In our tests in GaN, this method's emission peaks were 0.15 to 0.9 eV too low.", "O₂ is taken as no richer than at 1000 K and 1 bar, and all else is at 0 K. With the Fermi level less than 2.99 eV above the valence-band top, or less than 0.09 eV below the conduction-band bottom, its energy is below zero, so it would form until it had pushed the Fermi level back.", "Only the nearest neighbours are listed, so longer bonds may be left out. HSE06 often makes so wide a gap too narrow, by a few tenths of an eV or, in the widest, by over 2 eV, so levels may lie further from one edge or both than is given, and one just inside the true gap may be missed. The edges' error also passes into the formation energies of charged states, and of those with a shallow or localised carrier."]}, "run_times": {"this_property": ["Our DFT code, r²SCAN single point, 5 runs: from 13 s (28 atoms, 48 k-points) to 39 s (84 atoms, 1 k-point, spin-polarised) on 4 vCPUs, summing to 1.7 min.", "Our DFT code, HSE06 single point with band energies (28 atoms, 18 k-points, bands at 1 k-point): 77 s on 16 vCPUs (AMD EPYC).", "Our DFT code, r²SCAN single point with band energies (28 atoms, 75 k-points, bands at 4 k-points): 19 s on 4 vCPUs (AMD EPYC).", "Our DFT code, r²SCAN DFPT Γ-point phonons, permittivity and Born charges with their ground state (28 atoms, 48 k-points, further k-points of its own for the field's response): 85 s on 16 vCPUs (AMD EPYC).", "pydefect, finite-size charge corrections, 10 runs: 2 to 3 s each on 4 vCPUs (AMD EPYC), summing to 22 s.", "Its runs, timed or not, include those on the perfect crystal, and any on an element, but not those behind its hull of competing phases."]}}